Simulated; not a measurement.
{"formula": "V2Pd4Pt3", "space_group": "C2/m", "property": "relaxed structure and formation energy", "method": {"name": "r²SCAN", "program": "dft", "known_error": "On magnetic metals in our tests, it missed measured formation enthalpies by 0.08 eV per atom and volumes by 2% on average. Its competing phases and elements may have used any of our builds. Put on one zero, their energies agreed within 0.13 meV per atom in nine of ten, but about one magnetic run in fifty ended in another state."}, "notes": ["A learned potential took the relaxation's first steps, and DFT finished it. No distortion of lower symmetry was looked for, except any that an order of spins or orbitals brings, so the crystal may be unstable against one.", "The values with spin–orbit coupling rest on a further run, with no atom moved and the spins started along c. All the others leave it out.", "The hull is built from a list of measured and predicted phases of these elements, in the same method. Most of those were relaxed by a learned potential and then loosely by DFT, which in a few left the potential's cell as it was.", "In our tests the cohesive energies of 22 transition metals missed by 0.4 eV per atom on average, and a compound carries its elements' errors in proportion.", "The states at the Fermi level are averaged over about 0.1 eV.", "A label such as Pd1 counts that element's sites, in the structure's order.", "The formation energy is relative to bcc V, fcc Pd (ferromagnetic in r²SCAN, unlike the real metal; the moments lower that metal by about 10 meV per Pd atom) and fcc Pt.", "Our list of phases has no other structure of this formula, so none was compared.", "r²SCAN can give a metal moments that are too large, or that the real one lacks, and can choose the wrong order."], "values": {"formation_energy_eV_per_atom": -0.35, "energy_above_hull_meV_per_atom": 44, "cohesive_energy_eV_per_atom": 5.1, "band_gap_eV": 0.0, "states_at_fermi_level_per_eV_per_atom": 0.82, "unenhanced_sommerfeld_coefficient_mJ_per_K2_per_mol_of_atoms": 1.94, "density_g_per_cm3": 14.05, "volume_Å3_per_atom": 14.61, "magnetic_order": "antiferromagnetic", "kind_of_order_is_decided_in_this_method": true, "net_moment_μB_per_formula_unit": 0.0, "formation_energy_with_spin_orbit_eV_per_atom": -0.343, "band_gap_with_spin_orbit_eV": 0.0, "states_at_fermi_level_with_spin_orbit_per_eV_per_atom": 0.83, "dimensions_of_bonding": 3, "is_polar": false, "nearest_neighbours_Å": {"V–Pt": 2.66, "Pd–Pd": 2.69, "Pd–Pt": 2.71}, "neighbours": {"V": "5 Pt (2 at 2.66, 1 at 2.73 and 2 at 2.75 Å) and 7 Pd at 2.73 to 2.78 Å [cuboctahedron]", "Pd1": "6 Pt (1 at 2.71, 1 at 2.73 and 4 at 2.78 Å), 3 Pd (2 at 2.71 and 1 at 2.81 Å) and 3 V (1 at 2.73 and 2 at 2.74 Å) [cuboctahedron]", "Pd2": "4 Pd (2 at 2.69 and 2 at 2.71 Å), 4 Pt (2 at 2.75 and 2 at 2.76 Å) and 4 V (1 at 2.75 and 3 at 2.78 Å) [cuboctahedron]", "Pt1": "8 Pd (2 at 2.71, 4 at 2.75 and 2 at 2.76 Å) and 4 V at 2.75 Å [cuboctahedron]", "Pt2": "3 V (2 at 2.66 and 1 at 2.73 Å), 6 Pd (1 at 2.73, 1 at 2.76 and 4 at 2.78 Å) and 3 Pt (2 at 2.74 and 1 at 2.85 Å) [cuboctahedron]"}, "shortest_distances_of_other_pairs_Å": {"V–V": 3.86}, "lowest_mixture_of_other_formulas": [{"formula": "VPd8", "space_group": "I4/mmm", "share_of_atoms": 0.5, "formation_energy_eV_per_atom": -0.173, "structure_is_by_analogy": true}, {"formula": "VPt2", "space_group": "Immm", "share_of_atoms": 0.5, "formation_energy_eV_per_atom": -0.615, "structure_is_from": "the Materials Project"}], "energy_above_that_mixture_meV_per_atom": 44}, "structure": {"cell": {"a": 8.792, "b": 3.86, "c": 8.235, "beta": 109.73}, "sites": [["V", "4i", 0.3308, 0, 0.7723], ["Pd", "4i", 0.0015, 0, 0.6714], ["Pd", "4i", 0.3331, 0, 0.1075], ["Pt", "2a", 0, 0, 0], ["Pt", "4i", 0.328, 0, 0.4402]], "relaxed_in": "r²SCAN", "before_relaxation": {"source": "a calculated one from the Alexandria database", "space_group": "C2/m", "cell": {"a": 8.854, "b": 3.872, "c": 8.3, "beta": 109.79}, "sites": [["V", "4i", 0.3297, 0, 0.7702], ["Pd", "4i", 0.0012, 0, 0.6729], ["Pd", "4i", 0.333, 0, 0.1071], ["Pt", "2a", 0, 0, 0], ["Pt", "4i", 0.3266, 0, 0.4385]]}}, "run_times": {"relaxation_and_ground_state": ["The learned potential PET-OMat, first guess at the structure, which DFT may not use (9 atoms): 9 s on 4 vCPUs (AMD EPYC).", "r²SCAN single point, 5 runs (9 atoms): from 13 s (240 k-points, light settings) to 44 s (240 k-points, spin-polarised, light settings) on 4 vCPUs (AMD EPYC), summing to 2.0 min.", "r²SCAN single point, 18 runs (spin-polarised): from 12 s (9 atoms, 300 k-points, light settings) to 54 s (18 atoms, 360 k-points) on 16 vCPUs (AMD EPYC), summing to 7.0 min.", "r²SCAN relaxation, 5 runs (spin-polarised): from 27 s (9 atoms, 288 k-points, 5 steps) to 56 s (18 atoms, 168 k-points, 6 steps) on 16 vCPUs (AMD EPYC), summing to 3.3 min.", "r²SCAN single point with band energies, 2 runs (18 atoms, 360 k-points, bands at 226 k-points, spin-polarised): 2.0 to 2.2 min each on 16 vCPUs (AMD EPYC).", "r²SCAN single point with density of states (18 atoms, 72 k-points, 576-point k-mesh for the density of states, spin-polarised): 83 s on 16 vCPUs (AMD EPYC).", "r²SCAN+SOC single point with density of states (18 atoms, 72 k-points, 576-point k-mesh for the density of states): 3.8 min on 16 vCPUs (AMD EPYC).", "Together these used 5.4 vCPU-hours."]}}